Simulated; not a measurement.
{"material": "amorphous Hf₆₇Al₂₅Zr₈ oxynitride with 48% N", "family": "amorphous high-κ oxides", "design": {"base": "Hf", "second": "Zr", "second_percent": 8, "third": "Al", "third_percent": 25, "fourth": null, "fourth_percent": 0, "nitrogen": 48}, "nominal_atomic_percent": {"Al": 9.95, "Hf": 26.67, "N": 28.89, "O": 31.3, "Zr": 3.18}, "method": "The learned potential PET-MAD-S 1.6 cooled 6 melts of about 100 atoms (starting temperature 4000 to 4500 K) at 89 to 99 K/ps, with its pressure corrected to DFT's, to 45% of their starting temperature, and then to 300 K in a few ps. r²SCAN+rVV10 then relaxed each glass's atoms and volume at 0 K. Springs kept the hot anions from pairing. So fast a quench leaves more disorder than a real glass has, and the composition may really crystallise or unmix. VASP then calculated the cells in r²SCAN+rVV10 at one k-point, without spin. A cell counts as relaxed if no force is over 0.15 eV/Å. A learned potential proposes how the ions follow a strain or a field, and directions in which it slides are pinned. That can leave one cell's modulus a fifth too high. The moduli are Voigt's averages, an upper bound. Neighbours are counted within 1.32 times the cation's usual distance to its three nearest anions, and their means are over the cations. The mean bond length averages each kind of bond's median. The formation energy is from the elements' crystals and molecules, whose runs had their own cutoff and k-meshes, with no correction. The electrons' responses are plain r²SCAN's. The spectrum is of independent electrons on a finer mesh, with the empty bands raised by HSE06's shift. Tauc's line is fitted where α is 30,000 to 200,000 per cm, and no gap is given where it ends well below the cells' lowest transitions. The index is at 633 nm, from ε∞ in a finite field, with that spectrum's dispersion.", "check_against_measurements": {"summary": "Against measurements on dense films and bulk glasses of oxides and oxynitrides, this method's mean error, and its root-mean-square error in a change, were: density 1% low and 5% (45 cases); Young's modulus 18% low and 21% (29 cases); index 1% high and 3% (34 cases); dielectric constant κ 3% low and 37% (76 cases); Tauc gap 13% low and 23% (31 cases, and 1 with no value). Over amorphous materials of all sorts, they were 1% high and 2% for 50 bond lengths, and 1% high and 13% for 53 coordination numbers. No formation energy or thermal conductivity was compared.", "properties": {"density": {"bar": "met", "least_change_taken_as_resolved": "12%"}, "Young's modulus": {"bar": "missed, with an error in a change of 21% (23% among films), against a bar of 11% and 64% for predicting no change", "least_change_taken_as_resolved": "26%"}, "refractive index": {"bar": "missed, with an error in a change of 4.1% among films, against a bar of 3.5% and 19% for predicting no change", "least_change_taken_as_resolved": "7%"}, "dielectric constant κ": {"bar": "missed, with an error in a change of 37% (45% among films), against a bar of 15% and 90% for predicting no change", "least_change_taken_as_resolved": "57%"}, "Tauc gap": {"bar": "missed, with an error in a change of 23%, against a bar of 9% and 39% for predicting no change", "least_change_taken_as_resolved": "26%"}, "mean bond length": {"bar": "missed, with an error in a change of 2.7% among films, against a bar of 2% and 22% for predicting no change", "least_change_taken_as_resolved": "4%"}, "mean coordination number": {"bar": "missed, with an error in a change of 13% (15% among films), against a bar of 10% and 69% for predicting no change", "least_change_taken_as_resolved": "17%"}}}, "density_g_per_cm3": {"mean": 8.275, "standard_error": 0.062, "cells": 6}, "youngs_modulus_gpa": {"mean": 164.306, "standard_error": 4.774, "cells": 6}, "refractive_index": {"mean": 2.357, "standard_error": 0.018, "cells": 4}, "static_dielectric_constant": {"mean": 21.908, "standard_error": 1.235, "cells": 4}, "tauc_gap_ev": {"mean": 3.36, "standard_error": 0.085, "cells": 4}, "mean_coordination": {"mean": 5.517, "standard_error": 0.046, "cells": 6}, "mean_bond_length_angstrom": {"mean": 2.081, "standard_error": 0.001, "cells": 6}, "formation_energy_ev_per_atom": {"mean": -2.605, "standard_error": 0.008, "cells": 6}, "reuss_lower_bound_on_youngs_modulus_gpa": 149.047, "neighbours": {"Al": {"N": {"number": 2.0, "median_distance_angstrom": 1.88}, "O": {"number": 2.283, "median_distance_angstrom": 1.805}}, "Hf": {"N": {"number": 3.261, "median_distance_angstrom": 2.138}, "O": {"number": 2.646, "median_distance_angstrom": 2.133}}, "N": {"Al": {"number": 0.69, "median_distance_angstrom": 1.88}, "Hf": {"number": 3.017, "median_distance_angstrom": 2.138}, "Zr": {"number": 0.253, "median_distance_angstrom": 2.194}}, "O": {"Al": {"number": 0.725, "median_distance_angstrom": 1.805}, "Hf": {"number": 2.254, "median_distance_angstrom": 2.133}, "Zr": {"number": 0.381, "median_distance_angstrom": 2.145}}, "Zr": {"N": {"number": 2.316, "median_distance_angstrom": 2.194}, "O": {"number": 3.789, "median_distance_angstrom": 2.145}}}, "spectrum": {"note": "Near and below the gap it includes the defect states that so fast a quench leaves.", "photon_energy_ev": [2.4, 2.9, 3.4, 3.9, 4.4, 4.9, 5.4, 5.9, 6.4], "epsilon_2": [0.0, 0.0, 0.048, 0.511, 1.508, 2.908, 4.004, 4.858, 5.403]}, "notes_on_the_results": {"remarks": ["HSE06's highest filled and lowest empty levels at Γ, which may be a defect's, lie 3.74, 3.61, 3.35, 3.07 eV apart in the cells. It puts the six levels on each side of the gap 0.81 eV further apart, on average, than r²SCAN does.", "Tauc's line is fitted to the cells' mean r²SCAN spectrum of independent electrons, raised by that much, where α is 30,000 to 200,000 cm⁻¹. α first reaches 10,000 cm⁻¹ at 3.65 eV and 100,000 cm⁻¹ at 4.30 eV.", "The cells' own indices are 2.326, 2.366, 2.402, 2.332, and those cells' mean density is 8.263 g/cm³."]}, "run_times": ["melt and quench on the learned potential PET-MAD-S 1.6 (with VASP's single points, to correct its pressure), 6 runs (98 to 103 atoms): 5,243 to 11,528 s each on 4 vCPUs (AMD EPYC).", "r²SCAN+rVV10 relaxation in VASP, 6 runs (98 to 103 atoms): 365 to 962 s each on 16 vCPUs (AMD EPYC, Intel Xeon).", "r²SCAN response to a field in VASP, 4 runs (98 to 103 atoms): 1,113 to 2,957 s each on 16 vCPUs (AMD EPYC).", "r²SCAN+rVV10 force constants in VASP, 4 runs (98 to 103 atoms): 361 to 891 s each on 16 vCPUs (AMD EPYC, Intel Xeon).", "r²SCAN+rVV10 elastic constants in VASP, 6 runs (98 to 103 atoms): 887 to 3,402 s each on 16 vCPUs (AMD EPYC, Intel Xeon).", "HSE06 levels in VASP, 4 runs (98 to 103 atoms): 156 to 285 s each on 16 vCPUs (AMD EPYC).", "r²SCAN optical spectrum in VASP, 4 runs (98 to 103 atoms): 401 to 883 s each on 16 vCPUs (AMD EPYC, Intel Xeon)."]}